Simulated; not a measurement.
{"material": "amorphous SiO₂/largely crystalline HfO₂ with an oxide layer of 50% Nb and 50% Tl", "family": "dipole layers between amorphous silica and largely crystalline hafnia", "design": {"dopant": "Nb", "codopant": "Tl", "share": 50}, "added_cations_1e14_per_cm2": {"Nb": 3.63, "Tl": 3.63}, "method": "Learned potentials made this structure. NEP89 quenched the two films, and PET-MAD relaxed them, and then, with every mass set to 25 u, melted the middle of the stack at 5000 K, held it at 3200 K for 4.5 ps, cooled it to 1400 K in 9 ps and then to 100 K, and relaxed it. r²SCAN at 500 eV (PAW, Γ point, dipole correction) then relaxed it for up to 12 steps, towards 0.12 eV/Å. Atoms tagged 0 stayed where the potentials put them, and those tagged 2 moved as one body. The undoped stacks' and crystalline oxides' values were calculated beforehand in the DFT code, with the same PAW files. A threshold shift is the vacuum step of a blank, which is the same stack with a layer of HfO₂, less this stack's.", "check_against_measurements": "This method missed its check: for six elements, differences between mean shifts were 0.32 V off, where 0.25 was allowed and predicting no change gives 0.44. That supports a large change's direction, and not its size. The other quantities are unchecked. No measured shift was compared for Nb. No measured shift was compared for Tl.", "limits": "There is no silicon channel, gate metal or fixed charge, and the layer was put at the interface by hand. The potentials have no explicit long-range electrostatics. PET-MAD's energies favour large dipoles more than r²SCAN's do, so it probably exaggerates differences between layers. The slab's free faces can set its gap. The melt's height is fixed by an assumed volume for each oxide, which the added thickness mostly repeats.", "note": "This is one small glass. Its step scatters from glass to glass by 0.6 to 1.2 V, depending on the layer, so only the mean of many is a prediction. A state's shares are as the DFT code divides it among the atoms, and another division would give other shares.", "zero_of_the_shifts": "The blank only adds HfO₂ to HfO₂, which should shift nothing, yet its vacuum step lies 0.26 ± 0.05 V from that of the stack with no layer, for an unknown cause. So the zero of these shifts is unsure by about that much, and those from the blank were mostly more negative than the measured ones.", "threshold_shift_of_all_cells_V": {"mean": -0.577, "standard_error": 0.077, "cells": 125, "mean_from_the_stack_with_no_layer": -0.313}, "r2SCAN": {"vacuum_step_hafnia_less_silica_eV": -1.501, "slab_gap_eV": 3.288, "highest_filled_state_shares": {"O": 0.62, "Si": 0.03, "Hf": 0.0, "Tl": 0.35, "Nb": 0.0}, "lowest_empty_state_shares": {"O": 0.33, "Si": 0.01, "Hf": 0.03, "Tl": 0.05, "Nb": 0.59}, "threshold_shift_V": 0.163, "largest_force_left_eV_per_angstrom": 0.202, "dopants": {"Nb": {"effective_coordination_number": 3.98, "oxygen_bond_angstrom": 1.866, "share_of_its_oxygens_on_Si": 0.38, "share_of_its_oxygens_on_Hf": 0.5}, "Tl": {"effective_coordination_number": 3.89, "oxygen_bond_angstrom": 2.711, "share_of_its_oxygens_on_Si": 0.6, "share_of_its_oxygens_on_Hf": 0.33}}, "Si_O_Si_bridges": 42, "oxygens_on_one_Si": 13, "O_O_bonds": 0}, "structure_from_the_learned_potentials": {"cell_angstrom": [10.5, 10.5, 30.0], "elements": "O Si O O O O Si O O O Si O O O Si O O Si O Si O Si O O O Si O Si Si O Si Si O O O O Si O O O O O Si O O O O O Si Si Si Si O O O O O O O O Si O O Si Si Si O O Si O Si O Hf O O O Hf Hf Hf O O O Hf Hf O O O Hf Hf O O Hf O O O O Hf O O Hf Hf Hf O O O O O O Hf O Hf O O O O O Hf O Hf Hf O Hf O Hf O O O O O O Hf O Hf O O O O O Hf Hf O O O O O Tl Nb O O Nb Tl O Nb O O O O O Nb O O O Tl Tl", "tags": "10101111011001011011101010001011110111000010000100101010010000010110110022222221112212211212111112211222112221112121212121212121221122121211121111111111111111111111", "positions_angstrom": [[10.313, 7.402, 18.962], [9.276, 6.598, 9.077], [1.356, 10.013, 10.386], [2.996, 5.014, 5.36], [9.138, 3.006, 10.233], [8.069, 8.056, 12.453], [0.195, 5.553, 12.856], [0.066, 7.16, 12.545], [1.563, 6.036, 7.091], [8.467, 6.379, 10.476], [0.071, 0.249, 11.067], [9.256, 2.443, 7.645], [2.486, 1.594, 9.085], [2.098, 3.254, 16.223], [8.118, 1.306, 7.534], [10.056, 9.789, 12.249], [6.222, 3.299, 11.908], [5.619, 5.34, 8.631], [3.631, 1.344, 15.161], [2.703, 0.341, 10.058], [9.891, 5.274, 14.229], [3.418, 9.474, 7.614], [1.791, 5.304, 13.175], [8.483, 7.932, 8.559], [2.737, 2.855, 13.507], [4.455, 5.193, 6.063], [5.246, 6.572, 5.701], [1.819, 4.564, 6.428], [3.184, 2.928, 15.13], [4.248, 5.209, 7.721], [2.653, 4.142, 12.426], [0.331, 3.332, 10.606], [10.326, 4.6, 11.618], [10.066, 3.006, 16.269], [0.328, 7.123, 9.024], [6.016, 7.73, 10.792], [9.588, 8.404, 12.903], [2.039, 3.71, 11.032], [0.644, 3.569, 8.932], [4.739, 2.2, 7.777], [10.146, 8.079, 6.65], [4.772, 8.794, 7.039], [7.289, 7.041, 11.434], [6.522, 4.073, 8.112], [7.016, 1.912, 6.5], [3.622, 9.763, 9.217], [6.17, 6.789, 8.159], [7.828, 1.406, 11.781], [5.922, 2.996, 7.021], [5.887, 7.631, 6.786], [8.362, 1.614, 10.24], [8.675, 8.676, 7.133], [0.528, 1.784, 11.373], [8.685, 10.321, 7.182], [9.36, 0.336, 10.006], [0.257, 4.085, 6.325], [2.465, 3.141, 6.949], [6.664, 5.81, 12.366], [2.119, 8.528, 7.467], [7.323, 1.287, 8.948], [10.026, 3.853, 7.778], [3.101, 0.407, 6.881], [5.366, 3.873, 5.761], [5.621, 4.752, 11.726], [0.922, 7.451, 7.53], [7.161, 2.406, 12.908], [3.444, 0.724, 11.437], [9.201, 5.213, 8.178], [4.299, 0.919, 17.722], [5.314, 5.143, 10.178], [3.167, 1.871, 7.629], [7.318, 8.254, 6.296], [9.656, 2.289, 23.11], [8.301, 9.293, 24.571], [3.051, 5.789, 24.58], [8.301, 5.788, 24.572], [9.669, 5.788, 23.103], [7.0, 4.036, 24.209], [9.669, 9.29, 23.102], [10.185, 9.138, 20.894], [7.699, 4.15, 19.292], [4.826, 9.223, 20.984], [1.754, 7.538, 24.21], [7.006, 7.539, 24.202], [7.248, 3.663, 16.355], [8.243, 0.553, 22.62], [5.851, 2.291, 24.638], [9.073, 5.689, 18.938], [6.166, 7.519, 20.684], [2.993, 4.031, 22.629], [10.184, 1.387, 18.386], [1.746, 0.541, 24.217], [4.787, 0.51, 19.267], [5.395, 1.74, 16.905], [4.484, 2.278, 21.037], [5.313, 7.626, 18.951], [1.041, 2.638, 17.858], [0.599, 2.289, 24.64], [5.522, 4.037, 22.825], [5.881, 3.869, 20.407], [8.742, 2.282, 19.507], [4.417, 5.789, 23.108], [0.273, 4.036, 22.827], [5.861, 5.794, 24.63], [4.52, 9.843, 13.838], [2.413, 7.688, 18.614], [3.005, 7.541, 22.626], [5.521, 0.543, 22.826], [4.405, 2.29, 23.117], [7.036, 2.253, 20.802], [2.93, 1.108, 20.392], [7.77, 0.603, 15.644], [5.862, 9.288, 24.632], [5.361, 5.7, 21.043], [5.532, 7.541, 22.814], [7.35, 9.178, 20.924], [7.0, 0.542, 24.209], [4.422, 3.934, 15.299], [4.416, 9.291, 23.11], [8.822, 8.984, 19.491], [3.042, 2.292, 24.598], [0.87, 4.285, 20.799], [8.244, 4.03, 22.621], [5.67, 0.376, 15.279], [0.61, 5.793, 24.634], [1.867, 5.941, 20.698], [3.05, 9.292, 24.582], [9.871, 2.52, 21.03], [0.273, 0.543, 22.827], [2.992, 0.553, 22.631], [3.902, 8.885, 18.875], [4.283, 9.914, 17.072], [1.748, 4.036, 24.216], [8.293, 2.291, 24.589], [1.821, 2.662, 19.977], [0.284, 7.54, 22.817], [0.073, 4.158, 18.839], [8.256, 7.541, 22.616], [6.364, 0.38, 20.738], [1.272, 7.8, 20.303], [9.078, 5.541, 16.882], [0.609, 9.286, 24.633], [8.889, 9.018, 17.433], [4.975, 3.856, 18.659], [9.51, 8.661, 14.517], [4.708, 7.126, 14.642], [5.558, 4.208, 16.857], [7.872, 0.414, 19.305], [2.36, 9.702, 20.145], [3.168, 0.522, 13.352], [5.958, 10.07, 10.887], [4.136, 4.826, 12.38], [8.941, 4.145, 15.5], [6.491, 8.906, 15.476], [5.648, 5.948, 16.672], [9.748, 5.53, 20.936], [7.818, 7.156, 19.533], [1.745, 10.121, 13.639], [8.252, 9.366, 15.771], [8.166, 3.216, 13.867], [6.097, 1.532, 13.764], [2.811, 1.398, 18.141], [3.32, 7.23, 10.757], [0.886, 7.141, 16.53]]}, "structure_after_r2SCAN": {"cell_angstrom": [10.5, 10.5, 30.0], "elements": "O Si O O O O Si O O O Si O O O Si O O Si O Si O Si O O O Si O Si Si O Si Si O O O O Si O O O O O Si O O O O O Si Si Si Si O O O O O O O O Si O O Si Si Si O O Si O Si O Hf O O O Hf Hf Hf O O O Hf Hf O O O Hf Hf O O Hf O O O O Hf O O Hf Hf Hf O O O O O O Hf O Hf O O O O O Hf O Hf Hf O Hf O Hf O O O O O O Hf O Hf O O O O O Hf Hf O O O O O Tl Nb O O Nb Tl O Nb O O O O O Nb O O O Tl Tl", "tags": "10101111011001011011101010001011110111000010000100101010010000010110110022222221112212211212111112211222112221112121212121212121221122121211121111111111111111111111", "positions_angstrom": [[10.249, 7.065, 18.747], [9.276, 6.598, 9.077], [1.368, 9.998, 10.362], [2.996, 5.014, 5.36], [9.146, 2.954, 10.24], [8.182, 7.85, 12.614], [0.226, 5.422, 12.809], [0.218, 7.031, 12.487], [1.563, 6.036, 7.091], [8.496, 6.375, 10.488], [0.073, 0.187, 11.05], [9.256, 2.443, 7.645], [2.486, 1.594, 9.085], [2.422, 3.252, 16.228], [8.118, 1.306, 7.534], [10.042, 9.648, 12.161], [6.068, 3.17, 11.916], [5.619, 5.34, 8.631], [3.656, 1.131, 15.183], [2.707, 0.336, 10.048], [9.776, 5.082, 14.065], [3.418, 9.474, 7.614], [1.769, 5.087, 13.262], [8.483, 7.932, 8.559], [2.997, 2.77, 13.522], [4.455, 5.193, 6.063], [5.246, 6.572, 5.701], [1.819, 4.564, 6.428], [3.464, 2.774, 15.141], [4.248, 5.209, 7.721], [2.712, 4.041, 12.449], [0.359, 3.267, 10.586], [10.383, 4.571, 11.509], [10.421, 2.77, 15.827], [0.328, 7.123, 9.024], [6.086, 7.691, 10.978], [9.735, 8.253, 12.872], [2.084, 3.57, 11.077], [0.644, 3.569, 8.932], [4.739, 2.2, 7.777], [10.146, 8.079, 6.65], [4.772, 8.794, 7.039], [7.357, 6.931, 11.538], [6.522, 4.073, 8.112], [7.016, 1.912, 6.5], [3.622, 9.763, 9.217], [6.17, 6.789, 8.159], [7.76, 1.322, 11.734], [5.922, 2.996, 7.021], [5.887, 7.631, 6.786], [8.369, 1.574, 10.235], [8.675, 8.676, 7.133], [0.502, 1.725, 11.378], [8.685, 10.321, 7.182], [9.359, 0.294, 9.988], [0.257, 4.085, 6.325], [2.465, 3.141, 6.949], [6.734, 5.642, 12.368], [2.119, 8.528, 7.467], [7.323, 1.287, 8.948], [10.026, 3.853, 7.778], [3.101, 0.407, 6.881], [5.366, 3.873, 5.761], [5.615, 4.678, 11.718], [0.922, 7.451, 7.53], [6.981, 2.211, 12.871], [3.506, 0.702, 11.397], [9.201, 5.213, 8.178], [4.277, 0.538, 17.464], [5.349, 5.124, 10.183], [3.167, 1.871, 7.629], [7.318, 8.254, 6.296], [9.572, 1.9, 22.85], [8.217, 8.904, 24.31], [2.967, 5.4, 24.32], [8.217, 5.399, 24.311], [9.585, 5.399, 22.843], [6.916, 3.647, 23.949], [9.585, 8.901, 22.841], [10.116, 8.775, 20.686], [7.617, 3.85, 19.113], [4.728, 8.801, 20.707], [1.67, 7.149, 23.95], [6.922, 7.15, 23.941], [7.79, 2.838, 16.667], [8.159, 0.164, 22.36], [5.767, 1.902, 24.378], [9.029, 5.348, 18.745], [6.069, 7.136, 20.399], [2.909, 3.642, 22.369], [10.187, 1.166, 18.019], [1.662, 0.152, 23.957], [4.722, 0.119, 19.027], [5.546, 1.246, 16.78], [4.454, 1.871, 20.799], [5.256, 7.266, 18.627], [1.111, 2.395, 17.589], [0.515, 1.9, 24.379], [5.438, 3.648, 22.565], [5.87, 3.483, 20.262], [8.705, 1.929, 19.145], [4.333, 5.4, 22.847], [0.189, 3.647, 22.567], [5.777, 5.405, 24.37], [4.387, 9.555, 13.735], [2.377, 7.295, 18.43], [2.921, 7.152, 22.365], [5.437, 0.154, 22.565], [4.321, 1.901, 22.856], [7.027, 1.871, 20.543], [2.885, 0.743, 20.117], [7.763, 0.191, 15.301], [5.778, 8.898, 24.371], [5.26, 5.335, 20.787], [5.448, 7.152, 22.553], [7.252, 8.803, 20.681], [6.916, 0.153, 23.948], [4.864, 3.539, 15.334], [4.332, 8.902, 22.849], [8.757, 8.609, 19.288], [2.958, 1.903, 24.338], [0.823, 3.898, 20.555], [8.16, 3.641, 22.361], [5.679, -0.074, 15.094], [0.526, 5.404, 24.374], [1.799, 5.564, 20.485], [2.966, 8.903, 24.321], [9.797, 2.147, 20.722], [0.189, 0.154, 22.566], [2.908, 0.164, 22.37], [3.833, 8.531, 18.658], [4.245, 9.525, 16.824], [1.664, 3.647, 23.956], [8.209, 1.902, 24.329], [1.819, 2.326, 19.718], [0.2, 7.151, 22.556], [0.079, 3.856, 18.594], [8.172, 7.152, 22.356], [6.328, 0.031, 20.492], [1.208, 7.428, 20.091], [9.156, 5.178, 16.695], [0.525, 8.897, 24.372], [8.841, 8.726, 17.242], [5.03, 3.324, 18.49], [9.792, 8.474, 14.49], [4.761, 6.6, 15.473], [6.051, 3.546, 16.901], [7.87, 0.049, 19.086], [2.264, 9.351, 19.911], [3.218, 0.455, 13.298], [5.998, 10.013, 10.612], [4.135, 4.853, 12.385], [9.047, 3.8, 15.368], [6.501, 8.483, 15.304], [6.385, 5.272, 16.705], [9.689, 5.163, 20.704], [7.746, 6.793, 19.301], [1.685, 10.242, 13.492], [8.283, 8.98, 15.55], [7.932, 2.993, 13.91], [5.924, 1.223, 13.604], [2.792, 1.032, 17.881], [3.632, 7.539, 11.489], [0.926, 6.681, 16.289]]}, "run_times": ["melt and quench of 2 cells with the learned potential PET-MAD, 64 runs (164 atoms): 2,164 to 11,485 s each on 4 vCPUs (AMD EPYC, Intel Xeon).", "r²SCAN relaxation, 126 runs (164 atoms): 118 to 1,470 s each on 16 vCPUs (AMD EPYC, Intel Xeon).", "HSE06 single point, 4 runs (164 atoms): 446 to 1,003 s each on 16 vCPUs (AMD EPYC, Intel Xeon)."]}